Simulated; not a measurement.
{"formula": "Co(AsF3)2(AsF6)2", "space_group": "P2_1/c", "property": "Bader charges", "method": {"name": "r²SCAN+U+rVV10 (U = 2.3 eV on Co), with Bader's analysis of the density", "program": "our DFT code", "known_error": "In our tests on over 100 crystals, our DFT code's and VASP's mean charges of an element differed by 0.01 e in the median, and by about 0.3 e at most, in perchlorates, where our DFT code's match a calculation with all the electrons."}, "notes": ["Sites are numbered by element in the order of the structure's list, and are given only where an element's atoms differ by 0.05 e or more.", "A Bader charge is not an oxidation state: in a salt it's usually smaller, and in an alloy it also counts how the atoms share the space.", "Our own script averages the atoms' charges, and gives any maximum of the density on a bond between two like atoms of a non-metal or metalloid to those atoms.", "The remaining notes are on the crystal's structure and ground state.", "In our tests on five chlorides and bromides, the gap in r²SCAN with a U was up to 1.5 eV too narrow. We have tested no fluoride, whose gap may be several eV too narrow.", "r²SCAN+U+rVV10 can choose the wrong magnetic order, or give one to a crystal that really has none."], "caution": "The crystal's structure or ground state is in some doubt; see the notes after the results.", "values": {"mean_charges_e": {"Co": 1.61, "As": 2.68, "F": -0.69}, "charges_of_unlike_sites_e": {"As1": 3.26, "As2": 3.26, "As3": 2.1, "F1": -0.71, "F2": -0.67, "F3": -0.71, "F4": -0.69, "F5": -0.71, "F6": -0.68, "F7": -0.67, "F8": -0.66, "F9": -0.67}, "mean_basin_volumes_Å3": {"Co": 9.0, "As": 11.0, "F": 14.2}}, "structure": {"cell": {"a": 7.111, "b": 12.17, "c": 9.783, "beta": 133.21}, "sites": [["Co", "2a", 0, 0, 0], ["As", "2b", 0.5, 0, 0], ["As", "2d", 0.5, 0, 0.5], ["As", "4e", 0.0831, 0.2083, 0.5542], ["F", "4e", 0.0239, 0.1581, 0.9465], ["F", "4e", 0.0552, 0.7499, 0.3641], ["F", "4e", 0.2039, 0.0392, 0.2714], ["F", "4e", 0.2143, 0.0447, 0.7843], ["F", "4e", 0.3283, 0.5437, 0.5632], ["F", "4e", 0.3283, 0.5432, 0.0553], ["F", "4e", 0.3889, 0.2464, 0.7536], ["F", "4e", 0.4549, 0.6265, 0.4059], ["F", "4e", 0.4805, 0.6288, 0.92]], "relaxed_in": "r²SCAN+U+rVV10 (U = 2.3 eV on Co)", "starting_structure": "a calculated one from the Materials Project"}, "ground_state": {"method": "r²SCAN+U+rVV10", "program": "our DFT code", "energy_above_hull_meV_per_atom": 0, "magnetic_order": "ferromagnetic", "kind_of_order_is_decided_in_this_method": false}, "notes_on_the_results": {"notes": ["The remaining notes are on the crystal's structure and ground state.", "The magnetic order is undecided, since the lowest states are too close to rank with confidence. The spins lie 7.1 Å or more apart and hardly couple, so they would be paramagnetic at all but the lowest temperatures."]}, "run_times": {"this_property": ["Our DFT code, r²SCAN+U+rVV10 single point with Bader charges (46 atoms, 72 k-points, spin-polarised): 77 s on 16 vCPUs (AMD EPYC)."]}}